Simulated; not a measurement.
{"formula": "NbVIr2", "space_group": "P4/mmm", "property": "magnetocrystalline anisotropy and orbital moments", "method": {"name": "r²SCAN with spin–orbit coupling, in the projected form, by second variation, summed by tetrahedra", "program": "dft", "known_error": "On 20 ferromagnetic metals in our tests, given their measured structures and orders, it had the measured easy direction for 16 and the anisotropy constant within a factor of two for 10, but another order can reverse its sign. r²SCAN has no unique form for spins that can tilt. On 60 random magnets with small cells, in the DFT code but with smearing, older PAW data and coarser k-meshes, the spin–orbit part in its multicollinear form, which we trust less, differed from the projected form's by a median of 21%, and had the other sign for 6. In the projected form, second variation came within 10% of self-consistent runs for 56 of the 58 of those that had both."}, "notes": ["With so heavy an element, second variation can be a third off a self-consistent result.", "The anisotropy is for 0 K, and includes the dipolar energy. We haven't tested the orbital moments against measurements.", "The remaining notes are on the crystal's structure and ground state.", "r²SCAN can give a metal moments that are too large, or that the real one lacks, and can choose the wrong order."], "caution": "The crystal's structure or ground state is in some doubt; see the notes after the results.", "structure": {"cell": {"a": 2.827, "c": 7.396}, "sites": [["Nb", "1a", 0, 0, 0], ["V", "1b", 0, 0, 0.5], ["Ir", "2h", 0.5, 0.5, 0.2736]], "relaxed_in": "r²SCAN", "starting_structure": "a calculated one from the Alexandria database"}, "values": {"anisotropy_constant_MJ_per_m3": 0.096, "anisotropy_energy_meV_per_magnetic_atom": 0.035, "easy_axis": "c", "hard_axis": "b", "direction_is_clear_of_the_k_point_error": false, "orbital_moments_μB": {"spins along c": {"Nb": 0.0, "V": 0.057}, "spins along a": {"Nb": 0.003, "V": 0.018}}}, "ground_state": {"method": "r²SCAN", "program": "dft", "energy_above_hull_meV_per_atom": 8, "magnetic_order": "antiferromagnetic"}, "notes_on_the_results": {"notes": ["In the calculated order, spins are opposed in 1/4 of the V–V pairs at 2.83 Å and in half at 4.00 Å. The real crystal's pattern can be another.", "Spin–orbit coupling is added to the collinear state by second variation. In r²SCAN the spin moments within atomic spheres are V ±0.83 μB.", "The easiest direction comes out as c. Spins along a cost 0.0354 meV per magnetic atom more, and along b, the hardest, 0.1904. The barrier between the first two is K = 0.096 MJ/m³, to within about 0.052 from the k-points and how they are summed. K is too near its error, so which direction is easier isn't settled. The order has less symmetry than the crystal, and this is for the domain whose spins are reversed by the shortest step along b and kept by that along a.", "In meV per magnetic atom, the energy along a less that along c is made of +0.048 from spin–orbit coupling in second variation with smearing, −0.005 from removing the smearing and −0.007 from the dipolar fields between the atoms (without a sample's shape). Half the change in each element's spin–orbit energy is Nb +0.026, V −0.068, Ir +0.095. That splits what two elements cause together equally between them, and would add up to the first part if second order were exact.", "Orbital moments are means over a site's atoms, projected on orthogonalised (Löwdin) atomic orbitals, in second variation, and positive where parallel to the atom's spin.", "The dipolar part is summed over the spin density of the run without spin–orbit coupling. It leaves out each atom's field on itself, taking an atom to be all the points that lie nearest to it.", "In its projected form, r²SCAN sees the spin density only along the direction that is being tested, so a tilt of the spins away from that direction has no exchange field.", "The finest k-mesh has 1,600 points. The directions' energies are summed on it by tetrahedra, which have no smearing but converge more slowly with the k-mesh. The density, the spin and orbital moments and the elements' shares have a Gaussian smearing of 0.1 eV. The PAW data and the cutoff, of 627 eV, are the defaults of the DFT code.", "The remaining notes are on the crystal's structure and ground state.", "In its magnetic order, a distortion shifts atoms by up to 0.04 Å, which is averaged out in the structure that is given."]}, "run_times": {"this_property": ["r²SCAN single point (16 atoms, 200 k-points, spin-polarised): 2.7 min on 8 vCPUs (Intel Xeon).", "NumPy and SciPy, dipolar sum over the spin density: 18 s on 8 vCPUs (Intel Xeon).", "r²SCAN single point with force-theorem magnetic anisotropy, continued from the converged state (16 atoms, 200 k-points, 1,600-point k-mesh for the non-self-consistent bands, spin-polarised): 20 min on 8 vCPUs (Intel Xeon).", "Together these used 3.0 vCPU-hours."]}}